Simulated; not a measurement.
{"formula": "La3MgAlSe7", "space_group": "P6_3", "property": "band gap under pressure", "method": {"name": "r²SCAN+rVV10, from cells of slightly less and more volume with the shape and atoms relaxed, at 0 K", "program": "dft", "known_error": "In our tests of r²SCAN on nine mostly stiff crystals without moments, the gap's dE/d ln V was on average 1.0 eV from the measured one and its dE/dP 7 meV per GPa, though a soft crystal's error per GPa can be many times that."}, "notes": ["The remaining notes are on the crystal's structure and ground state.", "The gap in r²SCAN+rVV10 is typically 20 to 30% too narrow, by our tests."], "caution": "Some of these results are doubtful; see the notes after them.", "values": {"gap_slope_with_pressure_meV_per_GPa": null, "gap_slope_with_log_volume_eV": null, "least_direct_gap_slope_with_log_volume_eV": 3.33, "hydrostatic_bulk_modulus_GPa": 52.4}, "structure": {"cell": {"a": 10.569, "c": 6.402}, "sites": [["La", "6c", 0.1482, 0.3764, 0], ["Mg", "2a", 0, 0, 0.2935], ["Al", "2b", "1/3", "2/3", 0.4159], ["Se", "2b", "1/3", "2/3", 0.7833], ["Se", "6c", 0.0945, 0.5738, 0.2728], ["Se", "6c", 0.0965, 0.2405, 0.5509]], "relaxed_in": "r²SCAN+rVV10", "starting_structure": "a guess, made by putting other elements into another crystal's structure, and relaxing or resizing it with learned potentials"}, "ground_state": {"method": "r²SCAN+rVV10", "program": "dft", "energy_above_hull_meV_per_atom": 0, "band_gap_eV": 2.4, "magnetic_order": "none"}, "notes_on_the_results": {"notes": ["With 2% less and more volume (steps of 0.02 in ln V), and the shape and atoms relaxed, the pressure changes by +1.10 and −1.00 GPa, which is a bulk modulus of 52.4 GPa. Each 1% of volume changes a by 0.24% and c by 0.52%.", "The r²SCAN+rVV10 gap changes by −87 meV when squeezed and by +52 meV when stretched. Those make no single slope. The squeezed side alone gives a dE/d ln V of 4.34 eV and the stretched side 2.61, and neither counts as a result.", "The least direct gap changes by −69 meV when squeezed and by +65 meV when stretched, so its dE/d ln V is 3.33 eV and its dE/dP is −63.6 meV per GPa."]}, "run_times": {"this_property": ["r²SCAN+rVV10 relaxation in a fixed cell, 5 runs (24 atoms, 96 k-points): from 26 s (1 step) to 59 s (5 steps) on 16 vCPUs (AMD EPYC), summing to 3.6 min.", "r²SCAN+rVV10 single point with band energies, 3 runs (24 atoms, 36 k-points, bands at 33 k-points): 28 to 34 s each on 16 vCPUs (AMD EPYC), summing to 95 s.", "Together these used 82 vCPU-minutes."]}}